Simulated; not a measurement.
{"formula": "LaRhGa4Ge2", "space_group": "P4/mmm", "property": "Bader charges", "method": {"name": "r²SCAN, with Bader's analysis of the density", "program": "our DFT code", "known_error": "In our tests on over 100 crystals, our DFT code's and VASP's mean charges of an element differed by 0.01 e in the median, and by about 0.3 e at most, in perchlorates, where our DFT code's match a calculation with all the electrons."}, "notes": ["A Bader charge is not an oxidation state: in a salt it's usually smaller, and in an alloy it also counts how the atoms share the space.", "Our own script averages the atoms' charges, and gives any maximum of the density on a bond between two like atoms of a non-metal or metalloid to those atoms.", "Electrons between the atoms, as in an electride, count as an atom's unless the density has a maximum there."], "structure": {"cell": {"a": 4.394, "c": 7.87}, "sites": [["La", "1a", 0, 0, 0], ["Rh", "1b", 0, 0, 0.5], ["Ga", "4i", 0, 0.5, 0.335], ["Ge", "2h", 0.5, 0.5, 0.1524]], "relaxed_in": "r²SCAN", "starting_structure": "a calculated one, made by putting other elements into a structure from the Materials Project or the Crystallography Open Database and relaxing it with the learned potential PET-OMat"}, "values": {"mean_charges_e": {"La": 1.5, "Rh": -1.04, "Ga": 0.26, "Ge": -0.74}, "mean_basin_volumes_Å3": {"La": 22.9, "Rh": 20.4, "Ga": 16.2, "Ge": 21.9}}, "ground_state": {"method": "r²SCAN", "program": "our DFT code", "energy_above_hull_meV_per_atom": 23, "magnetic_order": "none"}, "run_times": {"this_property": ["Our DFT code, r²SCAN single point with Bader charges (8 atoms, 576 k-points): 33 s on 4 vCPUs (AMD EPYC)."]}}